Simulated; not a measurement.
{"material": "Cu(001) on MgO(001) (rock salt structure)", "family": "metal films on oxides and halides", "design": {"metal": "Cu(001)", "substrate": "MgO(001)"}, "interface": "Cu(001) on MgO(001) (rock salt structure)", "metal_structure": "fcc", "model": "A clean film on a clean face, at 0 K. It is strained to a common cell with at least six of its atoms to a layer, and never to a smaller one or a multiple of that, even where the two lattices match, so it usually meets the face at many different sites. The work of adhesion is the work to part them, or twice the metal's surface energy if that is less. The contact angle follows from it by the Young–Dupré equation.", "method": "r²SCAN+rVV10 with PAW at 450 eV, in the DFT code. The learned potential PET-MAD searched for the face's reconstruction and the film's placing, and DFT relaxed the lowest that it found, with the ceramic's lower half held and the film's outer layers rigid. There is no dipole correction. Each material's crystal and surface energy, and an insulator's band edges, were calculated once beforehand, and aren't among this design's timed runs.", "check_against_measurements": {"summary": "The work of adhesion was compared with published wetting, mostly read at second hand (Harding 1970, Ogino 1973, Li 1992, Gladkikh 2015, and others). Nearly all is of liquid drops, whose works were divided by 0.78, the median ratio of the liquids' measured tensions to the calculated surface energies. On 46 pairs, changes were 0.73 J/m² off, against 0.84 for predicting none, but changes of substrate alone were no better than predicting none, and Fe, Co and Ni on silica came out about 1 J/m² too low. So the least change is supported only for a change of metal. A single contact angle, fitted to all pairs, does better, at 0.60. Pairs that reacted in the laboratory were left out, though some are allowed here, such as Ti on MgO. The angle was not scored, and the height and the barrier are unchecked. Three pairs that were found later, on Y₂O₃ and BaTiO₃, were missed by 0.4 to 0.6 J/m², and leave those figures nearly as they are. Only 16 of the listed crystals were compared, so the rest are unchecked, as are films of Sb, Bi and compounds.", "properties": {"work of adhesion": {"bar": "missed, with an error in a change of 0.73 J/m² where at most 0.45 was allowed, and 73% of signs right where 80% were needed", "least_change_taken_as_resolved": "0.8 J/m²"}}, "failed": {"a work of adhesion's change between two substrates": "an error in a change of 0.68 J/m², against a bar of 0.45 and 0.60 for predicting no change"}}, "work_of_adhesion_J_per_m2": 0.76, "work_to_part_J_per_m2": 0.76, "work_to_part_before_sides_relax_J_per_m2": 0.84, "work_to_part_by_PET_MAD_J_per_m2": 0.53, "given_back_as_sides_relax_J_per_m2": {"film": 0.05, "ceramic": 0.02}, "contact_angle_degrees": 128, "metal_surface_energy_J_per_m2": 2.02, "ceramic_surface_energy_mean_of_both_faces_J_per_m2": 1.26, "first_layer_above_highest_ceramic_atom_angstrom": 2.56, "first_layer_to_nearest_ceramic_atom": {"Cu–O": {"least_angstrom": 2.37, "mean_angstrom": 2.88, "film_atoms": 13, "film_atoms_near_the_least": 2, "near_means_within_angstrom": 0.35}, "Cu–Mg": {"least_angstrom": 2.77, "mean_angstrom": 2.92, "film_atoms": 13, "film_atoms_near_the_least": 13, "near_means_within_angstrom": 0.35}}, "in_the_top_angstrom_of_a_cell_of_the_bare_face": "1 O and 1 Mg", "area_angstrom2": 79.2, "film_principal_strains": [-0.0197, -0.0197], "angle_as_laid_between_film_shortest_in_plane_bond_and_face_shortest_repeat_degrees": 33.7, "k_mesh": [3, 3, 1], "electron_barrier_with_HSE06_edges_eV": 3.59, "ceramic_HSE06_gap_on_its_mesh_eV": 6.61, "barrier_range_over_the_middle_atoms_eV": 0.2, "barrier_definition": "The bulk's HSE06 conduction edge, lined up on the electrostatic potential at the slab's middle atoms, less the slab's r²SCAN+rVV10 Fermi level. The range is the span of those atoms' line-ups. That span is between single sites of a thin, relaxed slab, and isn't the mean's error. In 173 test designs the innermost atoms alone moved the mean by at most about 0.25 eV.", "bulk_HSE06_and_r2SCAN_edges_seconds_on_16_CPUs": 3, "structure_relaxed_by_PET_MAD": {"cell_angstrom": [[8.899, 0.0, 0.0], [0.0, 8.899, 0.0], [0.0, 0.0, 25.481]], "elements": ["O", "O", "O", "O", "O", "O", "O", "O", "O", "Mg", "Mg", "Mg", "Mg", "Mg", "Mg", "Mg", "Mg", "Mg", "O", "O", "O", "O", "O", "O", "O", "O", "O", "Mg", "Mg", "Mg", "Mg", "Mg", "Mg", "Mg", "Mg", "Mg", "O", "O", "O", "O", "O", "O", "O", "O", "O", "Mg", "Mg", "Mg", "Mg", "Mg", "Mg", "Mg", "Mg", "Mg", "O", "O", "O", "O", "O", "O", "O", "O", "O", "Mg", "Mg", "Mg", "Mg", "Mg", "Mg", "Mg", "Mg", "Mg", "Cu", "Cu", "Cu", "Cu", "Cu", "Cu", "Cu", "Cu", "Cu", "Cu", "Cu", "Cu", "Cu", "Cu", "Cu", "Cu", "Cu", "Cu", "Cu", "Cu", "Cu", "Cu", "Cu", "Cu", "Cu", "Cu", "Cu", "Cu", "Cu", "Cu", "Cu", "Cu", "Cu", "Cu", "Cu", "Cu", "Cu", "Cu", "Cu", "Cu", "Cu", "Cu", "Cu", "Cu", "Cu", "Cu", "Cu", "Cu", "Cu", "Cu", "Cu", "Cu"], "positions_angstrom": [[1.483, 1.483, 5.5], [1.483, 4.45, 5.5], [1.483, 7.416, 5.5], [4.45, 1.483, 5.5], [4.45, 4.45, 5.5], [4.45, 7.416, 5.5], [7.416, 1.483, 5.5], [7.416, 4.45, 5.5], [7.416, 7.416, 5.5], [0.0, 8.899, 5.54], [0.0, 2.966, 5.54], [0.0, 5.933, 5.54], [2.966, 8.899, 5.54], [2.966, 2.966, 5.54], [2.966, 5.933, 5.54], [5.933, 8.899, 5.54], [5.933, 2.966, 5.54], [5.933, 5.933, 5.54], [0.0, 0.0, 7.622], [0.0, 2.966, 7.622], [0.0, 5.933, 7.622], [2.966, 0.0, 7.622], [2.966, 2.966, 7.622], [2.966, 5.933, 7.622], [5.933, 0.0, 7.622], [5.933, 2.966, 7.622], [5.933, 5.933, 7.622], [1.483, 1.483, 7.622], [1.483, 4.45, 7.622], [1.483, 7.416, 7.622], [4.45, 1.483, 7.622], [4.45, 4.45, 7.622], [4.45, 7.416, 7.622], [7.416, 1.483, 7.622], [7.416, 4.45, 7.622], [7.416, 7.416, 7.622], [1.49, 1.486, 9.721], [1.49, 4.444, 9.723], [1.486, 7.415, 9.714], [4.453, 1.492, 9.736], [4.45, 4.442, 9.737], [4.451, 7.416, 9.719], [7.412, 1.489, 9.724], [7.411, 4.448, 9.723], [7.415, 7.417, 9.714], [0.001, -0.004, 9.726], [0.001, 2.967, 9.728], [0.001, 5.937, 9.726], [2.966, -0.002, 9.729], [2.967, 2.964, 9.735], [2.963, 5.933, 9.731], [5.938, 0.001, 9.73], [5.934, 2.969, 9.735], [5.934, 5.936, 9.73], [8.904, -0.003, 11.8], [8.902, 2.968, 11.81], [8.901, 5.939, 11.801], [2.97, -0.009, 11.816], [2.963, 2.953, 11.882], [2.959, 5.931, 11.823], [5.945, 0.002, 11.824], [5.943, 2.979, 11.891], [5.934, 5.944, 11.822], [1.466, 1.48, 11.847], [1.485, 4.458, 11.852], [1.485, 7.424, 11.854], [4.445, 1.468, 11.871], [4.456, 4.464, 11.873], [4.452, 7.417, 11.841], [7.42, 1.473, 11.853], [7.439, 4.453, 11.848], [7.42, 7.408, 11.853], [8.894, 7.387, 14.569], [10.269, 9.444, 14.594], [8.231, 1.913, 14.587], [9.559, 3.957, 14.578], [10.976, 6.003, 14.508], [12.31, 8.091, 14.528], [13.672, 10.115, 14.648], [11.659, 2.641, 14.355], [13.018, 4.658, 14.65], [14.384, 6.676, 14.515], [6.814, 8.771, 14.506], [15.031, 3.235, 14.335], [7.526, 5.328, 14.599], [7.178, 7.055, 16.346], [8.542, 9.099, 16.347], [6.504, 1.582, 16.341], [7.846, 3.615, 16.344], [9.252, 5.675, 16.347], [10.614, 7.72, 16.348], [11.967, 9.804, 16.349], [9.948, 2.26, 16.344], [11.288, 4.296, 16.342], [12.667, 6.378, 16.35], [14.029, 8.397, 16.35], [13.348, 2.938, 16.341], [14.728, 4.971, 16.349], [8.897, 7.388, 18.2], [10.266, 9.442, 18.2], [8.212, 1.912, 18.2], [9.582, 3.965, 18.2], [10.951, 6.019, 18.2], [12.32, 8.073, 18.2], [13.689, 10.126, 18.2], [11.635, 2.596, 18.2], [13.004, 4.65, 18.2], [14.374, 6.704, 18.2], [6.843, 8.757, 18.2], [15.058, 3.281, 18.2], [7.528, 5.334, 18.2], [7.186, 7.046, 19.981], [8.555, 9.1, 19.981], [6.501, 1.569, 19.981], [7.87, 3.623, 19.981], [9.239, 5.677, 19.981], [10.608, 7.73, 19.981], [11.978, 9.784, 19.981], [9.924, 2.254, 19.981], [11.293, 4.308, 19.981], [12.662, 6.361, 19.981], [14.031, 8.415, 19.981], [13.347, 2.938, 19.981], [14.716, 4.992, 19.981]]}, "structure_relaxed_by_DFT": {"cell_angstrom": [[8.899, 0.0, 0.0], [0.0, 8.899, 0.0], [0.0, 0.0, 25.481]], "elements": ["O", "O", "O", "O", "O", "O", "O", "O", "O", "Mg", "Mg", "Mg", "Mg", "Mg", "Mg", "Mg", "Mg", "Mg", "O", "O", "O", "O", "O", "O", "O", "O", "O", "Mg", "Mg", "Mg", "Mg", "Mg", "Mg", "Mg", "Mg", "Mg", "O", "O", "O", "O", "O", "O", "O", "O", "O", "Mg", "Mg", "Mg", "Mg", "Mg", "Mg", "Mg", "Mg", "Mg", "O", "O", "O", "O", "O", "O", "O", "O", "O", "Mg", "Mg", "Mg", "Mg", "Mg", "Mg", "Mg", "Mg", "Mg", "Cu", "Cu", "Cu", "Cu", "Cu", "Cu", "Cu", "Cu", "Cu", "Cu", "Cu", "Cu", "Cu", "Cu", "Cu", "Cu", "Cu", "Cu", "Cu", "Cu", "Cu", "Cu", "Cu", "Cu", "Cu", "Cu", "Cu", "Cu", "Cu", "Cu", "Cu", "Cu", "Cu", "Cu", "Cu", "Cu", "Cu", "Cu", "Cu", "Cu", "Cu", "Cu", "Cu", "Cu", "Cu", "Cu", "Cu", "Cu", "Cu", "Cu", "Cu", "Cu"], "positions_angstrom": [[1.483, 1.483, 5.5], [1.483, 4.45, 5.5], [1.483, 7.416, 5.5], [4.45, 1.483, 5.5], [4.45, 4.45, 5.5], [4.45, 7.416, 5.5], [7.416, 1.483, 5.5], [7.416, 4.45, 5.5], [7.416, 7.416, 5.5], [0.0, 8.899, 5.54], [0.0, 2.966, 5.54], [0.0, 5.933, 5.54], [2.966, 8.899, 5.54], [2.966, 2.966, 5.54], [2.966, 5.933, 5.54], [5.933, 8.899, 5.54], [5.933, 2.966, 5.54], [5.933, 5.933, 5.54], [0.0, 0.0, 7.622], [0.0, 2.966, 7.622], [0.0, 5.933, 7.622], [2.966, 0.0, 7.622], [2.966, 2.966, 7.622], [2.966, 5.933, 7.622], [5.933, 0.0, 7.622], [5.933, 2.966, 7.622], [5.933, 5.933, 7.622], [1.483, 1.483, 7.622], [1.483, 4.45, 7.622], [1.483, 7.416, 7.622], [4.45, 1.483, 7.622], [4.45, 4.45, 7.622], [4.45, 7.416, 7.622], [7.416, 1.483, 7.622], [7.416, 4.45, 7.622], [7.416, 7.416, 7.622], [1.491, 1.486, 9.726], [1.489, 4.442, 9.727], [1.486, 7.415, 9.716], [4.453, 1.493, 9.744], [4.448, 4.44, 9.744], [4.45, 7.416, 9.723], [7.41, 1.491, 9.728], [7.408, 4.447, 9.728], [7.413, 7.417, 9.716], [0.001, -0.004, 9.717], [0.0, 2.966, 9.719], [-0.0, 5.937, 9.717], [2.966, -0.004, 9.72], [2.965, 2.963, 9.723], [2.962, 5.933, 9.721], [5.938, -0.001, 9.721], [5.935, 2.969, 9.723], [5.933, 5.937, 9.721], [8.906, -0.004, 11.803], [8.9, 2.967, 11.816], [8.893, 5.938, 11.804], [2.972, -0.014, 11.826], [2.96, 2.949, 11.906], [2.951, 5.927, 11.831], [5.948, 0.005, 11.83], [5.94, 2.982, 11.915], [5.926, 5.947, 11.831], [1.466, 1.478, 11.824], [1.478, 4.459, 11.827], [1.481, 7.422, 11.827], [4.446, 1.467, 11.841], [4.451, 4.466, 11.842], [4.449, 7.417, 11.819], [7.422, 1.472, 11.828], [7.435, 4.455, 11.825], [7.419, 7.41, 11.826], [8.896, 7.385, 14.495], [10.26, 9.444, 14.528], [8.226, 1.921, 14.522], [9.566, 3.954, 14.515], [10.976, 6.005, 14.441], [12.305, 8.094, 14.46], [13.678, 10.108, 14.584], [11.67, 2.639, 14.283], [13.014, 4.667, 14.587], [14.391, 6.68, 14.45], [6.818, 8.772, 14.442], [15.022, 3.24, 14.266], [7.533, 5.33, 14.535], [7.183, 7.055, 16.276], [8.54, 9.1, 16.283], [6.505, 1.581, 16.271], [7.847, 3.618, 16.274], [9.254, 5.674, 16.283], [10.61, 7.721, 16.276], [11.966, 9.804, 16.279], [9.947, 2.257, 16.274], [11.287, 4.296, 16.272], [12.666, 6.379, 16.282], [14.028, 8.395, 16.281], [13.348, 2.938, 16.269], [14.726, 4.972, 16.279], [8.897, 7.387, 18.127], [10.266, 9.441, 18.127], [8.212, 1.911, 18.127], [9.581, 3.965, 18.127], [10.95, 6.018, 18.127], [12.32, 8.072, 18.127], [13.689, 10.126, 18.127], [11.635, 2.595, 18.127], [13.004, 4.649, 18.127], [14.373, 6.703, 18.127], [6.843, 8.757, 18.127], [15.058, 3.28, 18.127], [7.528, 5.334, 18.127], [7.185, 7.045, 19.907], [8.554, 9.099, 19.907], [6.501, 1.569, 19.907], [7.87, 3.622, 19.907], [9.239, 5.676, 19.907], [10.608, 7.73, 19.907], [11.977, 9.783, 19.907], [9.924, 2.253, 19.907], [11.293, 4.307, 19.907], [12.662, 6.361, 19.907], [14.031, 8.414, 19.907], [13.346, 2.938, 19.907], [14.716, 4.991, 19.907]]}, "run_times": ["search of a film's placings with PET-MAD (124 atoms): 62 s on 16 vCPUs (AMD EPYC).", "r²SCAN+rVV10 relaxation of a slab, 5 runs (52 to 124 atoms): 32 to 358 s each on 16 vCPUs (AMD EPYC, Intel Xeon).", "r²SCAN+rVV10 levels of a slab (124 atoms): 84 s on 16 vCPUs (AMD EPYC)."]}